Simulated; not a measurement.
{"formula": "BaTa6O16", "space_group": "Amm2", "property": "pair of antisites", "of": {"defect": "Ba and Ta on each other's sites", "charge": 0}, "method": {"name": "r²SCAN supercell, relaxed in a fixed cell", "program": "dft", "known_error": "It wasn't checked against measurement; in our tests larger cells changed it by up to 0.52 eV, and may change it by more where the two atoms aren't neighbours or leave their sites."}, "notes": ["Only the neutral defect was calculated, though in a crystal with a gap a charged one may cost less.", "An element's sites are numbered in the order in which the structure lists them.", "The values leave out spin–orbit coupling.", "The remaining notes are on the crystal's structure and ground state.", "The gap in r²SCAN is typically 20 to 30% too narrow, by our tests."], "structure": {"cell": {"a": 3.882, "b": 10.283, "c": 15.124}, "sites": [["Ba", "2a", 0, 0, -0.0001], ["Ta", "2b", 0.5, 0, 0.1943], ["Ta", "2b", 0.5, 0, 0.4074], ["Ta", "4e", 0.5, 0.1852, 0.5848], ["Ta", "4e", 0.5, 0.1858, 0.8334], ["O", "2a", 0, 0, 0.1856], ["O", "2a", 0, 0, 0.4032], ["O", "2b", 0.5, 0, 0.5427], ["O", "2b", 0.5, 0, 0.8777], ["O", "4d", 0, 0.1763, 0.8515], ["O", "4d", 0, 0.1908, 0.5812], ["O", "4e", 0.5, 0.1225, 0.2944], ["O", "4e", 0.5, 0.1269, 0.0951], ["O", "4e", 0.5, 0.1504, 0.7112], ["O", "4e", 0.5, 0.1983, 0.4473]], "relaxed_in": "r²SCAN", "starting_structure": "a calculated one from the Materials Project"}, "values": {"energy_to_exchange_two_nearby_atoms_eV": null}, "ground_state": {"method": "r²SCAN", "program": "dft", "energy_above_hull_meV_per_atom": 7, "magnetic_order": "none"}, "notes_on_the_results": {"notes": ["Its energy isn't settled. One O lies 6.6 Å away, about as far as the supercell reaches, yet its bond to one Ta, which is 5.4 Å from the defect, goes from 2.08 to 2.35 Å. So the distortion may be that of the defect and its copies together, and a lone one's may differ. In a supercell of 92 atoms that repeats every 10.3 Å, the calculation gave 5.15 eV for the exchange of Ba–Ta4 (3.71 Å). The swap is set against the supercell relaxed without it, which lies 0.03 eV under the undistorted crystal. A lone swap's energy in this crystal may be very different, so nothing here counts as a value. A learned potential (PET-OMat) gave DFT its first guess."]}, "run_times": {"this_property": ["The learned potential PET-OMat, relaxations of a supercell with an antisite pair (92 atoms, 5 defect positions): 3.1 min on 16 vCPUs (AMD EPYC).", "r²SCAN relaxation in a fixed cell, 3 runs (92 atoms, 4 k-points, 7 steps): 41 to 47 s each on 16 vCPUs (AMD EPYC), summing to 2.2 min.", "r²SCAN single point, 6 runs (92 atoms): from 32 s (4 k-points, spin-polarised) to 1.7 min (3×3×3 k-mesh) on 16 vCPUs (AMD EPYC), summing to 5.5 min.", "r²SCAN single point, 2 runs (23 atoms): 14 s (16 k-points) and 38 s (108 k-points) on 4 vCPUs (AMD EPYC).", "Together these used 2.9 vCPU-hours.", "Its runs, timed or not, include those on the perfect crystal."]}}